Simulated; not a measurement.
{"formula": "Ca2CdBiP", "space_group": "Cmc2_1", "property": "refractive index and optical absorption", "method": {"name": "r²SCAN+rVV10 by independent particles, moved to HSE06's gap, without excitons, local fields, phonons or spin–orbit coupling", "program": "dft", "known_error": "In our tests on 54 crystals with direct gaps over 1.2 eV, it missed the refractive index measured below the gap by 3% on average, while Abbe numbers were about a quarter too high, and absorption near the edge was often only half the measured."}, "notes": ["If p, d or f levels of Bi form a band edge, spin–orbit coupling mixes them, which can brighten a weak or forbidden transition, though not one that parity forbids, and can shrink the spread between polarisations.", "The onsets share the error of HSE06's gap. In our tests on 56 compounds of Tl, Pb or Bi, HSE06 without spin–orbit coupling missed the measured gap by 0.5 eV on average, and was usually too wide.", "The remaining notes are on the crystal's structure and ground state.", "Without spin–orbit coupling, the gap in r²SCAN+rVV10 of a compound of Pb, Bi or Po can be far wider than the real one, as it is in PbTe and Bi₂Te₃.", "With spin–orbit coupling a gap in r²SCAN+rVV10 is usually too narrow, so it needn't be nearer the real one than the gap without."], "caution": "Some of these results are doubtful; see the notes after them.", "values": {"refractive_index_at_long_wavelengths": 3.33, "electronic_permittivity": 11.1, "refractive_index_at_589_nm": 4.02, "refractive_index_at_589_nm_by_polarisation": {"along a": 3.76, "along b": 4.18, "along c": 4.12}, "birefringence_at_long_wavelengths": 0.267, "birefringence_at_589_nm": 0.419, "abbe_number": null, "onset_of_direct_absorption_at_1_per_μm_eV": 1.18, "onset_above_band_gap_eV": 0.27, "onset_of_direct_absorption_at_10_per_μm_eV": 2.05, "direct_absorption_at_589_nm_per_μm": 10, "efficiency_of_an_ideal_solar_cell_0.5_μm_thick_by_direct_absorption_percent": 23.7}, "structure": {"cell": {"a": 4.403, "b": 16.171, "c": 7.617}, "sites": [["Ca", "4a", 0, 0.0356, 0], ["Ca", "4a", 0, 0.2247, 0.4114], ["Cd", "4a", 0, 0.4029, 0.1777], ["Bi", "4a", 0, 0.4181, 0.7874], ["P", "4a", 0, 0.1746, 0.7747]], "relaxed_in": "r²SCAN+rVV10", "starting_structure": "a calculated one from the Open Quantum Materials Database"}, "ground_state": {"method": "r²SCAN+rVV10", "program": "dft", "energy_above_hull_meV_per_atom": 12, "magnetic_order": "none"}, "notes_on_the_results": {"notes": ["Every transition is moved up by 0.21 eV, which makes the least direct gap 0.95 eV, as in HSE06. The band gap in HSE06 is 0.92 eV, and without phonons nothing is absorbed between the two.", "The transition across r²SCAN+rVV10's least direct gap, at Γ, is weak: its Kane energy 2|p|²/m is 0.44 eV, as a mean over polarisations (1.3 along a, 0.00 along b and 0.00 along c). The first transition at that point whose mean Kane energy is 1 eV or more lies 0.16 eV higher.", "Some polarisation reaches 1 per μm at 1.13 eV, and at 1.35 eV all of them do, a spread of 0.22 eV. By axis, it is first reached at 1.19 eV along a, 1.13 eV along b and 1.35 eV along c.", "Up to 8 eV, the mean ε₂, smoothed by 0.1 eV, has a peak of 19 at 3.3 eV.", "Light of 589 nm lies above the direct gap, so the index there is the real part of a complex one, which we haven't tested and which can change fast with the wavelength. The mean index rises by 0.5691 from 656 to 486 nm, for an Abbe number of 5.3, which doesn't count, since the crystal absorbs at or near those wavelengths.", "Sunlight (AM1.5G) offers 52.1 mA/cm² above the band gap of 0.92 eV, of which a film 500 nm thick on a mirror, with no reflection at its front, absorbs 41.3. With only the radiative loss of a perfect absorber with that gap, a film's efficiency would be 23.7%.", "Spin–orbit coupling, which is left out, narrows the least direct gap by 0.24 eV, and may move the onsets by as much."]}, "run_times": {"this_property": ["HSE06 single point with band energies (10 atoms, 72 k-points, bands at 4 k-points): 48 s on 16 vCPUs (Intel Xeon).", "r²SCAN+rVV10 single point with independent-particle optics (10 atoms, 144 k-points, 129 bands, k·p interpolation between the k-points): 96 s on 4 vCPUs (Intel Xeon).", "r²SCAN+rVV10 single point with independent-particle optics (10 atoms, 144 k-points, 1 k-point for the optics, 36 empty bands): 51 s on 4 vCPUs (Intel Xeon).", "Together these used 23 vCPU-minutes."]}}